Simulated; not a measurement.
{"formula": "Ca3Ga3NbSi2O14", "space_group": "P321", "property": "electric field gradients and quadrupole couplings", "method": {"name": "r²SCAN", "program": "dft", "known_error": "In our tests on 74 crystals, 83 quadrupole couplings of various elements lay typically 10% from the measured ones, and within 25% four times in five, though small ones can be far off."}, "notes": ["The gradients are for atoms at rest. Vzz is the tensor's principal value of largest size. A coupling is the size of eQVzz/h, for the isotope's tabulated quadrupole moment Q (Stone, IAEA, INDC(NDS)-0833, 2021). A site's number counts its element's sites in the structure's order.", "The remaining notes are on the crystal's structure and ground state.", "In a wide-gap oxide of Ti, V, Nb, Ta, Mo or W, the gap in r²SCAN is typically 0 to 15% below the measured edge of absorption, by our tests."], "structure": {"cell": {"a": 8.097, "c": 4.98}, "sites": [["Ca", "3e", 0.4236, 0, 0], ["Ga", "3f", 0.7455, 0, 0.5], ["Nb", "1a", 0, 0, 0], ["Si", "2d", "1/3", "2/3", 0.4488], ["O", "2d", "1/3", "2/3", 0.7695], ["O", "6g", 0.0833, 0.225, 0.763], ["O", "6g", 0.1553, 0.6792, 0.3097]], "relaxed_in": "r²SCAN", "starting_structure": "a calculated one from the Materials Project"}, "values": {"sites": {"Ca": {"Vzz_1e21_V_per_m2": -1.87, "asymmetry": 0.57, "isotope": "43Ca", "quadrupole_coupling_size_MHz": 1.85, "highest_NQR_line_MHz": 0.382}, "Ga": {"Vzz_1e21_V_per_m2": -4.91, "asymmetry": 0.1, "Vzz_axis": "at 26° to its shortest bond (to O)", "isotope": "69Ga", "quadrupole_coupling_size_MHz": 20.3, "highest_NQR_line_MHz": 10.2}, "Nb": {"Vzz_1e21_V_per_m2": -5.3, "asymmetry": 0.0, "isotope": "93Nb", "quadrupole_coupling_size_MHz": 41.0, "highest_NQR_line_MHz": 6.83}, "Si": {"Vzz_1e21_V_per_m2": -2.93, "asymmetry": 0.0}, "O1": {"Vzz_1e21_V_per_m2": 3.48, "asymmetry": 0.0, "isotope": "17O", "quadrupole_coupling_size_MHz": 2.15, "highest_NQR_line_MHz": 0.645}, "O2": {"Vzz_1e21_V_per_m2": 5.55, "asymmetry": 0.24, "isotope": "17O", "quadrupole_coupling_size_MHz": 3.43, "highest_NQR_line_MHz": 1.02}, "O3": {"Vzz_1e21_V_per_m2": 5.73, "asymmetry": 0.64, "isotope": "17O", "quadrupole_coupling_size_MHz": 3.55, "highest_NQR_line_MHz": 0.995}}}, "ground_state": {"method": "r²SCAN", "program": "dft", "energy_above_hull_meV_per_atom": 10, "magnetic_order": "none"}, "notes_on_the_results": {"notes": ["Among the atoms of Ga, Vzz lies along 3 different directions.", "By Löwdin's projections, Ga's p orbital along the axis of Vzz holds 0.44 electrons, and the two across it 0.42 each on average. These counts move charge from anions to cations, so they compare only between sites with like neighbours, and to about 0.03 electron. In our tests an imbalance of under 0.2 electron followed the gradient poorly."]}, "run_times": {"this_property": ["r²SCAN single point with electric field gradients (23 atoms, 180 k-points): 28 s on 4 vCPUs (AMD EPYC).", "r²SCAN single point (23 atoms, 180 k-points): 50 s on 4 vCPUs (AMD EPYC).", "Together these used 5.2 vCPU-minutes."]}}